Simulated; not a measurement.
{"material": "amorphous La₆₀Hf₄₀ oxynitride with 7% N", "family": "amorphous high-κ oxides", "design": {"base": "Hf", "second": "La", "second_percent": 60, "third": null, "third_percent": 0, "fourth": null, "fourth_percent": 0, "nitrogen": 7}, "nominal_atomic_percent": {"Hf": 15.14, "La": 22.71, "N": 4.35, "O": 57.81}, "method": "The learned potential PET-MAD-S 1.6 cooled 6 melts of about 99 atoms (starting temperature 4200 to 4500 K) at 93 to 99 K/ps, with its pressure corrected to DFT's, to 45% of their starting temperature, and then to 300 K in a few ps. r²SCAN+rVV10 then relaxed each glass's atoms and volume at 0 K. Springs kept the hot anions from pairing. So fast a quench leaves more disorder than a real glass has, and the composition may really crystallise or unmix. VASP then calculated the cells in r²SCAN+rVV10 at one k-point, without spin. A cell counts as relaxed if no force is over 0.15 eV/Å. A learned potential proposes how the ions follow a strain or a field, and directions in which it slides are pinned. That can leave one cell's modulus a fifth too high. The moduli are Voigt's averages, an upper bound. Neighbours are counted within 1.32 times the cation's usual distance to its three nearest anions, and their means are over the cations. The mean bond length averages each kind of bond's median. The formation energy is from the elements' crystals and molecules, whose runs had their own cutoff and k-meshes, with no correction. The electrons' responses are plain r²SCAN's. The spectrum is of independent electrons on a finer mesh, with the empty bands raised by HSE06's shift. Tauc's line is fitted where α is 30,000 to 200,000 per cm, and no gap is given where it ends well below the cells' lowest transitions. The index is at 633 nm, from ε∞ in a finite field, with that spectrum's dispersion.", "check_against_measurements": {"summary": "Against measurements on dense films and bulk glasses of oxides and oxynitrides, this method's mean error, and its root-mean-square error in a change, were: density 1% low and 5% (45 cases); Young's modulus 18% low and 21% (29 cases); index 1% high and 3% (34 cases); dielectric constant κ 3% low and 37% (76 cases); Tauc gap 13% low and 23% (31 cases, and 1 with no value). Over amorphous materials of all sorts, they were 1% high and 2% for 50 bond lengths, and 1% high and 13% for 53 coordination numbers. No formation energy or thermal conductivity was compared.", "properties": {"density": {"bar": "met", "least_change_taken_as_resolved": "12%"}, "Young's modulus": {"bar": "missed, with an error in a change of 21% (23% among films), against a bar of 11% and 64% for predicting no change", "least_change_taken_as_resolved": "26%"}, "refractive index": {"bar": "missed, with an error in a change of 4.1% among films, against a bar of 3.5% and 19% for predicting no change", "least_change_taken_as_resolved": "7%"}, "dielectric constant κ": {"bar": "missed, with an error in a change of 37% (45% among films), against a bar of 15% and 90% for predicting no change", "least_change_taken_as_resolved": "57%"}, "Tauc gap": {"bar": "missed, with an error in a change of 23%, against a bar of 9% and 39% for predicting no change", "least_change_taken_as_resolved": "26%"}, "mean bond length": {"bar": "missed, with an error in a change of 2.7% among films, against a bar of 2% and 22% for predicting no change", "least_change_taken_as_resolved": "4%"}, "mean coordination number": {"bar": "missed, with an error in a change of 13% (15% among films), against a bar of 10% and 69% for predicting no change", "least_change_taken_as_resolved": "17%"}}}, "known_limit": "In the comparison with measurements, five of nine films with much La or Zr had a calculated κ of 1.6 to 1.8 times the measured one, though two of LaLuO₃ had a third too little. So a rise in κ that comes from adding either may not be real.", "density_g_per_cm3": {"mean": 7.421, "standard_error": 0.025, "cells": 6}, "youngs_modulus_gpa": {"mean": 95.036, "standard_error": 1.722, "cells": 6}, "refractive_index": {"mean": 2.115, "standard_error": 0.003, "cells": 4}, "static_dielectric_constant": {"mean": 23.837, "standard_error": 0.691, "cells": 4}, "tauc_gap_ev": {"mean": 4.336, "standard_error": 0.141, "cells": 4}, "mean_coordination": {"mean": 6.411, "standard_error": 0.026, "cells": 6}, "mean_bond_length_angstrom": {"mean": 2.342, "standard_error": 0.004, "cells": 6}, "formation_energy_ev_per_atom": {"mean": -3.577, "standard_error": 0.009, "cells": 6}, "reuss_lower_bound_on_youngs_modulus_gpa": 84.885, "neighbours": {"Hf": {"N": {"number": 0.6, "median_distance_angstrom": 2.087}, "O": {"number": 5.111, "median_distance_angstrom": 2.083}}, "La": {"N": {"number": 0.41, "median_distance_angstrom": 2.577}, "O": {"number": 6.47, "median_distance_angstrom": 2.481}}, "N": {"Hf": {"number": 2.077, "median_distance_angstrom": 2.087}, "La": {"number": 2.115, "median_distance_angstrom": 2.577}}, "O": {"Hf": {"number": 1.345, "median_distance_angstrom": 2.083}, "La": {"number": 2.535, "median_distance_angstrom": 2.481}}}, "spectrum": {"note": "Near and below the gap it includes the defect states that so fast a quench leaves.", "photon_energy_ev": [3.3, 3.8, 4.3, 4.8, 5.3, 5.8, 6.3, 6.8, 7.3], "epsilon_2": [0.0, 0.0, 0.056, 0.273, 0.793, 1.617, 2.741, 4.166, 4.95]}, "notes_on_the_results": {"remarks": ["HSE06's highest filled and lowest empty levels at Γ, which may be a defect's, lie 3.83, 4.16, 4.24, 3.81 eV apart in the cells. It puts the six levels on each side of the gap 0.95 eV further apart, on average, than r²SCAN does.", "Tauc's line is fitted to the cells' mean r²SCAN spectrum of independent electrons, raised by that much, where α is 30,000 to 200,000 cm⁻¹. α first reaches 10,000 cm⁻¹ at 4.45 eV and 100,000 cm⁻¹ at 5.40 eV.", "The cells' own indices are 2.121, 2.120, 2.112, 2.107, and those cells' mean density is 7.405 g/cm³."]}, "run_times": ["melt and quench on the learned potential PET-MAD-S 1.6 (with VASP's single points, to correct its pressure), 6 runs (98 to 100 atoms): 6,245 to 12,707 s each on 4 vCPUs (AMD EPYC).", "r²SCAN+rVV10 relaxation in VASP, 6 runs (98 to 100 atoms): 895 to 7,930 s each on 16 vCPUs (AMD EPYC, Intel Xeon).", "r²SCAN response to a field in VASP, 4 runs (98 to 100 atoms): 2,625 to 5,876 s each on 16 vCPUs (AMD EPYC).", "r²SCAN+rVV10 force constants in VASP, 4 runs (98 to 100 atoms): 991 to 1,864 s each on 16 vCPUs (AMD EPYC, Intel Xeon).", "r²SCAN+rVV10 elastic constants in VASP, 6 runs (98 to 100 atoms): 1,858 to 8,986 s each on 16 vCPUs (AMD EPYC, Intel Xeon).", "HSE06 levels in VASP, 4 runs (98 to 100 atoms): 350 to 476 s each on 16 vCPUs (Intel Xeon).", "r²SCAN optical spectrum in VASP, 4 runs (98 to 100 atoms): 817 to 1,256 s each on 16 vCPUs (AMD EPYC, Intel Xeon).", "r²SCAN response to a field in VASP (again, by damped steps, as the Born charges had missed their sum rule) (98 atoms): 6,918 s on 16 vCPUs (AMD EPYC)."]}